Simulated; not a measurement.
{"formula": "Mn13Ge2", "space_group": "P-1", "property": "orbital make-up of the electronic states", "method": {"name": "r²SCAN, with Löwdin's projections of the states", "program": "our DFT code", "known_error": "In our tests on 61 crystals, our DFT code and VASP agreed within 0.05 eV on a centre and 1 point on a share nine times in ten, but another choice of orbitals often changes a share by 10 to 60% of itself, and typically moves a centre by 0.1 eV, or by 0.3 for an early metal's d and 0.7 for a metal's p."}, "notes": ["Our DFT code projects the states on free atoms' orbitals, made orthogonal by Löwdin's method, and our own script averages over energy, so counts and shares are approximate.", "A shell's centre is the mean energy of the middle 80% of its filled states, over all its element's atoms, and its marks are the means around their 10% and 90% points. Its count includes its share of the bonds, so a formally empty shell has one too.", "Energies are from the Fermi level, and states are counted down to −12 eV, or −17 for Ge 4s and Ge 4p. A shell may have gaps between its marks, so its centre is a mean and needn't be a level. Weight in a distant band can pull a mark far out, and the centre too.", "Densities of states are of both spins, and are converged to about 5%, except beside narrow peaks and in dips. Those at the Fermi level are averaged over about 0.1 eV, so beside a steep edge they take in its tail.", "The rest of the states lies in shells that aren't named, such as most elements' outer s, or in no orbital, as between the atoms. Most metals' empty p shells aren't projected on, so their neighbours' counts and shares take in part of that weight.", "The remaining notes are on the crystal's structure and ground state.", "r²SCAN can give a metal moments that are too large, or that the real one lacks, and can choose the wrong order.", "r²SCAN's large moments on Mn made several metals' volumes over 5% too large in our tests."], "caution": "The crystal's structure or ground state is in some doubt; see the notes after the results.", "structure": {"cell": {"a": 6.523, "b": 6.766, "c": 7.198, "alpha": 122.34, "beta": 120.09, "gamma": 86.91}, "sites": [["Mn", "1a", 0, 0, 0], ["Mn", "2i", 0.1488, 0.4718, 0.4211], ["Mn", "2i", 0.2573, 0.9372, 0.7879], ["Mn", "2i", 0.3779, 0.4016, 1.1676], ["Mn", "2i", 0.0827, 0.7371, 0.2259], ["Mn", "2i", 0.2207, 0.2148, 0.6159], ["Mn", "2i", 0.3114, 0.6797, 0.9856], ["Ge", "2i", 0.4575, 0.1608, 0.3862]], "relaxed_in": "r²SCAN", "starting_structure": "a calculated one from the Alexandria database"}, "values": {"filled_shells": {"Mn 3d": {"electrons_per_atom": 5.6, "centre_eV": -3.51, "lower_mark_eV": -4.7, "upper_mark_eV": -1.4}, "Ge 4s": {"electrons_per_atom": 1.6, "centre_eV": -9.29, "lower_mark_eV": -10.9, "upper_mark_eV": -3.3}, "Ge 4p": {"electrons_per_atom": 3.6, "centre_eV": -3.84, "lower_mark_eV": -6.4, "upper_mark_eV": -1.0}}, "states_at_the_fermi_level_per_eV_per_atom": 0.52, "mean_states_per_eV_per_atom_in_ranges_from_the_fermi_level": {"−1.5 to 0 eV": 0.55, "−0.3 to 0 eV": 0.57, "0 to 0.3 eV": 0.67, "0 to 1.5 eV": 1.22}, "shares_at_the_fermi_level_percent": {"Mn 3d": 73, "Ge 4p": 6, "Ge 4s": 1, "the rest": 21}, "states_at_the_fermi_level_per_eV_per_atom_of_its_element": {"Mn 3d": 0.44, "Ge 4s": 0.03, "Ge 4p": 0.23}}, "ground_state": {"method": "r²SCAN", "program": "our DFT code", "energy_above_hull_meV_per_atom": 51, "magnetic_order": "antiferromagnetic"}, "notes_on_the_results": {"notes": ["Within 1.5 eV of the Fermi level the density of states, per eV and atom and averaged over about 0.1 eV, is highest (1.58) at +1.15 eV. Within 1.5 eV of the Fermi level it is lowest (0.49) at −1.40 eV.", "The remaining notes are on the crystal's structure and ground state.", "The crystal's relaxation moved far from the starting structure."]}, "run_times": {"this_property": ["Our DFT code, r²SCAN single point with density of states (30 atoms, 120 k-points, 720-point k-mesh for the density of states, spin-polarised): 7.3 min on 16 vCPUs (AMD EPYC)."]}}